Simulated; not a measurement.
{"formula": "NaMn(CN)3", "space_group": "R-3", "property": "magnetic ordering temperature, exchange couplings and magnons", "method": {"name": "r²SCAN fit to collinear orders' energies, with a classical Monte Carlo", "program": "The DFT code and UppASD 6.0.2", "known_error": "On insulators in our tests, it came within a quarter of the measured ordering temperature for 8 of 17, and was mostly too high."}, "notes": ["These values belong to the calculated collinear order, which may well not be the real one, and another order would have others.", "The couplings are from the energies of collinear orders, with the relaxed crystal held. 13 runs were made, in cells of up to 32 atoms, of which 2 are left out, for moments that changed their sizes or directions. The k-meshes have 48 to 98 points. The order's distortion, which is averaged out of the structure, is left out of these runs too. It lowers the calculated order, so the model can understate that order's stability and its ordering temperature.", "The Curie–Weiss temperature is much rougher than an ordering temperature, and can have the wrong sign where couplings compete.", "For Cr, Mn, Fe and Ni, r²SCAN's couplings are about 1.2 to 2.2 times too strong (judging by Alaei et al., arXiv:2504.15764). Classical spins order too low, which partly hides that in the temperature.", "An element's sites are numbered as they come in the structure.", "The remaining notes are on the crystal's structure and ground state.", "r²SCAN can choose the wrong magnetic order, or give one to a crystal that really has none."], "caution": "Some of these results are doubtful; see the notes after them.", "structure": {"cell": {"a": 6.435, "c": 19.469}, "sites": [["Na", "6c", 0, 0, 0.1861], ["Mn", "3a", 0, 0, 0], ["Mn", "3b", 0, 0, 0.5], ["C", "18f", 0.0284, 0.2488, 0.0608], ["N", "18f", 0.0051, 0.2863, 0.437]], "relaxed_in": "r²SCAN", "starting_structure": "a measured one from the Crystallography Open Database"}, "values": {"neel_temperature_K": null}, "ground_state": {"method": "r²SCAN", "program": "dft", "energy_above_hull_meV_per_atom": 196, "magnetic_order": "antiferromagnetic", "kind_of_order_is_decided_in_this_method": false}, "notes_on_the_results": {"notes": ["Those differ slightly, which adds to the error of any difference between the runs, and can by itself fail a check.", "The fit is too poor for any of the figures below to be given as a value. Such a misfit comes from couplings of more than two spins, from orbitals that are filled differently in different orders, or from longer couplings than could be fitted.", "They are fitted to E = −Σ J e·e over pairs of unit vectors, so a positive J favours parallel spins. There are 6 couplings, out to 8.1 Å, which take in those of longer bonds. Of the couplings, 5 are too small to tell from none, and taken as none. The fit misses the energies by 6.6 meV per spin, where those energies span 100 meV per spin. The spins are Mn1 1.0 and Mn2 5.0 μB, by the orders' net moments.", "The chief couplings in meV, each with the first atom's number of such neighbours and how their spins lie: Mn1–Mn2 −15.6 (6 at 4.93 Å, 67% opposed).", "All of one atom's couplings add up to: Mn1 +31.2, Mn2 +31.2 meV. In such a sum each counts as positive where it favours this order. In the model, parallel spins lie 62 meV per spin above this order, with the structure held.", "Cooled in UppASD, the model ends in another collinear order, 31 meV per spin below this order. That gain is 66.7% of the cooled state's energy. In that state the Mn1–Mn2 pairs at 4.93 Å that are parallel in this order have a mean cosine of −1.00.", "In a classical Monte Carlo (UppASD) the cooled state orders at 260 K, against 362 K in mean field. That state isn't the collinear order that was calculated. The Curie–Weiss temperature is −139 K for these classical spins.", "With the same couplings, quantum spins that all had one S would have mean-field and Curie–Weiss temperatures (S + 1)/S times as large as these classical ones. But the model's moments differ in size, and if the real spins do too, no such factor holds.", "The remaining notes are on the crystal's structure and ground state.", "The magnetic order is undecided, since the lowest states are too close to rank with confidence.", "In its magnetic order, a distortion strains the crystal by up to 0.9% and shifts atoms by up to 0.04 Å, which is averaged out in the structure that is given.", "Without a U, the gap in r²SCAN of a compound with moments on an open d shell can be several times too narrow."]}, "run_times": {"this_property": ["r²SCAN single point, 3 runs (32 atoms, 48 k-points, spin-polarised): 11 to 39 s each on 16 vCPUs (AMD EPYC), summing to 69 s.", "r²SCAN single point, 2 runs (16 atoms, 98 k-points, spin-polarised): 27 to 30 s each on 4 vCPUs (AMD EPYC).", "r²SCAN single point, 8 runs (32 atoms, spin-polarised): from 23 s (49 k-points) to 7.6 min (48 k-points) on 16 vCPUs (AMD EPYC), summing to 13 min.", "UppASD, classical Heisenberg Monte Carlo temperature scan with the model's ground state (4 spins and 12 couplings per cell, supercells of some thousands of spins): 22 s on 16 vCPUs (Intel Xeon).", "Together these used 3.9 vCPU-hours."]}}